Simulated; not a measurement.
{"formula": "MnWO4", "space_group": "P2/c", "property": "the optical frequencies, with the atoms that move in each", "method": {"name": "lattice dynamics at Γ, starting from the crystal as relaxed in BLYP", "program": "our DFT code", "run_in": "BLYP", "as_run": ["Our DFT code calculated the vibrations at Γ by perturbation theory in BLYP, for the relaxed crystal, in its magnetic order."], "in_general": "The harmonic frequencies at the zone centre of the primitive cell are calculated in the ground state's own method and magnetic order, for a metal or an insulator. They leave out the longitudinal shift, anharmonicity and the rest of the zone, so they can't show that a crystal is stable. Against 15 or more crystals' measurements, r²SCAN's and HSE06's highest frequency was typically 2 or 3% off, more if soft. Our DFT code gives the force constants, or VASP the forces on displaced atoms, from which our own scripts take them. The scripts impose the crystal's symmetry and the acoustic sum rule, and find the modes."}, "notes": ["Our DFT code calculated the vibrations at Γ by perturbation theory in BLYP, for the relaxed crystal, in its magnetic order."], "values": {"lowest_optical_vibration_at_Γ_in_cm⁻¹": 77, "highest_vibration_at_Γ_without_the_longitudinal_shift_in_cm⁻¹": 777}, "structure": {"cell": {"a": 4.835, "b": 5.896, "c": 5.066, "beta": 91.07}, "sites": [["Mn", "2e", 0, 0.1785, 0.25], ["W", "2f", 0.5, 0.6775, 0.25], ["O", "4g", 0.2453, 0.1308, 0.6013], ["O", "4g", 0.2878, 0.3925, 0.0607]], "relaxed_in": "BLYP", "starting_structure": "a measured one from the Crystallography Open Database"}, "notes_on_the_results": {"notes": ["Optical vibrations at Γ in cm⁻¹, each with the element that has the largest share of its kinetic energy: 77 (80% W), 121 (49% W), 140 (61% Mn), 151 (81% Mn), 153 (47% Mn), 170 (42% Mn), 175 (78% Mn), 177 (53% O), 182 (53% Mn), 236 (84% O), 245 (75% O), 258 (38% Mn), 260 (97% O), 270 (73% O), 292 (96% O), 301 (99% O), 319 (97% O), 322 (84% O), 331 (89% O), 383 (98% O), 396 (100% O), 401 (96% O), 429 (97% O), 460 (99% O), 495 (100% O), 500 (90% O), 594 (97% O), 600 (95% O), 631 (97% O), 686 (89% O), 702 (91% O), 766 (99% O), 777 (96% O). In a polar crystal these are the transverse frequencies.", "Each element's frequency in cm⁻¹, if one of its atoms moved in every primitive cell, all in step, with the other atoms held, as a root mean square over sites and directions: Mn 173, W 233 and O 463. The root mean square of all the frequencies at Γ, with the three acoustic ones as zero, is 396 cm⁻¹."]}, "run_times": {"this_calculation": ["Our DFT code, BLYP DFPT Γ-point phonons with their ground state (48 atoms, 36 k-points, spin-polarised): 3.2 h on 16 vCPUs (Intel Xeon)."]}}